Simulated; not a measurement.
{"material": "amorphous Zr₇₃W₂₇", "nominal_atomic_percent": {"W": 27.0, "Zr": 73.0}, "how_its_cells_were_made": "The learned potential PET-MAD-S 1.6 cooled 6 melts of about 100 atoms (starting temperature 2100 to 2700 K) at 17 to 57 K/ps, with its pressure corrected to DFT's, to 45% of their starting temperature, and then to 300 K in a few ps. VASP, in r²SCAN at one k-point, without spin, then relaxed each glass's atoms and volume at 0 K. So fast a quench leaves more disorder than a real glass has, and the composition may really crystallise or unmix.", "cell": "Number 6 of 6. One cell's values scatter about the glass's.", "atoms_in_the_cell": {"W": 27, "Zr": 73}, "structure": {"method": "A learned potential's quench, relaxed in r²SCAN by VASP.", "cubic_cell_side_angstrom": 12.848, "positions_angstrom": {"W": [[11.4, 0.59, 12.14], [8.49, 8.8, 2.69], [2.7, 10.89, 0.32], [6.5, 9.48, 1.31], [4.87, 3.26, 9.17], [3.81, 3.36, 4.3], [2.94, 2.36, 10.78], [10.54, 9.23, 8.51], [4.51, 0.51, 9.81], [7.91, 3.47, 0.44], [2.22, 1.79, 8.39], [5.81, 7.29, 2.61], [7.8, 1.77, 5.58], [6.37, 1.34, 1.24], [0.38, 3.17, 7.27], [1.3, 8.41, 0.91], [0.8, 9.98, 2.88], [1.58, 4.6, 4.45], [3.93, 0.41, 12.44], [1.02, 1.01, 0.17], [1.43, 9.65, 11.3], [8.76, 9.89, 10.33], [10.01, 7.11, 7.0], [12.04, 5.14, 11.13], [8.84, 0.95, 0.31], [5.81, 1.46, 3.93], [7.81, 6.1, 7.71]], "Zr": [[7.75, 3.55, 8.25], [7.62, 8.82, 7.67], [4.58, 9.25, 7.0], [12.71, 11.07, 0.43], [4.1, 12.04, 4.79], [4.0, 10.69, 10.53], [12.81, 5.76, 1.18], [3.14, 4.16, 6.88], [9.41, 4.41, 5.57], [2.08, 1.47, 5.43], [7.52, 0.89, 8.24], [12.05, 9.15, 6.1], [7.94, 11.99, 2.67], [10.82, 4.65, 8.61], [9.65, 11.59, 7.64], [11.26, 3.04, 0.51], [3.16, 5.66, 1.85], [12.49, 7.32, 9.03], [11.87, 2.37, 4.92], [5.99, 9.58, 4.24], [6.66, 1.72, 11.13], [12.31, 5.55, 6.01], [11.56, 8.35, 11.68], [6.19, 6.1, 0.33], [12.8, 12.07, 4.89], [3.11, 11.98, 7.74], [7.07, 4.91, 10.68], [0.91, 2.69, 2.51], [10.84, 10.48, 3.22], [0.93, 7.3, 3.71], [9.7, 10.93, 0.21], [1.43, 4.73, 9.35], [9.92, 0.1, 5.06], [4.98, 11.75, 1.89], [4.06, 5.45, 10.81], [6.9, 11.97, 5.77], [0.93, 9.97, 8.53], [6.32, 11.29, 8.81], [8.54, 5.77, 2.45], [6.25, 4.12, 5.73], [10.43, 1.87, 7.7], [3.48, 9.02, 2.75], [8.7, 2.39, 3.01], [1.53, 12.5, 10.61], [9.87, 5.61, 12.62], [4.89, 1.51, 6.88], [12.59, 2.28, 10.21], [5.97, 4.22, 2.71], [10.53, 7.3, 4.22], [4.18, 8.46, 12.67], [3.12, 7.98, 9.36], [1.64, 6.75, 11.73], [8.34, 8.2, 12.57], [4.92, 3.48, 12.65], [6.74, 11.48, 12.09], [11.29, 4.54, 3.17], [9.34, 7.0, 9.94], [1.93, 12.48, 2.54], [4.11, 6.5, 4.78], [3.66, 1.99, 1.93], [1.55, 3.8, 12.51], [11.63, 11.2, 10.35], [6.26, 8.24, 10.22], [9.17, 12.74, 10.46], [5.16, 6.07, 8.0], [0.0, 0.04, 7.77], [9.56, 2.95, 10.84], [9.07, 9.73, 5.35], [11.14, 8.18, 1.57], [2.08, 9.88, 5.46], [11.28, 0.45, 2.26], [1.85, 7.05, 6.75], [7.42, 7.0, 5.06]]}}, "density": {"method": "The volume that VASP's r²SCAN gave after the learned potential's quench.", "known_error": "Against 31 measured amorphous metals it was 3% high on average, and its root-mean-square error in a change was 9%.", "g_per_cm3": 9.1}, "resistivity": {"method": "Calculated by the Kubo–Greenwood formula, in r²SCAN without spin, by our plane-wave PAW DFT code, at 500 eV on a shifted 3×3×3 mesh. The formula's delta function is broadened to a half-width of 0.1 eV at 1/e of its height. The conductivity is averaged over the axes. The structure is VASP's relaxed one, with no thermal motion, so the temperature enters only by the Fermi function. Spin–orbit coupling, localisation beyond the cell, and a real sample's impurities, voids and surfaces are left out.", "known_error": "It narrowly missed our bar on 93 measured amorphous metals with under 40% of Mn, Fe and Co. It was about 10% low on average, and the root-mean-square error of the logarithm was 26% (32% among films), against 53% for one constant. By a split made afterwards, the 71 that are based on transition metals give 21% against 28%, with 83% of clearly different pairs in the right order, where our bar is 85%. All ten that measure over 300 µΩ cm came out at 0.4 to 0.7 of that. Only one of the 93 held nitrogen, and none was a boride or phosphide of an early transition metal.", "at_300_k_microohm_cm": 140.0, "at_other_broadenings_microohm_cm": {"0.05 eV": 139.0, "0.2 eV": 137.0, "0.4 eV": 132.0}, "notes_on_the_results": {"cautions": ["Among the checked alloys that were calculated at 100 to 200 µΩ cm, one constant did as well as this method (22%), so a small difference from another such alloy may not be real."]}}, "density_of_states": {"method": "Our sums over the same levels, in r²SCAN without spin, by our plane-wave PAW DFT code, each broadened by exp(−x²/s²) with s = 0.15 eV, and counting both spins.", "known_error": "It wasn't checked against measurements. A measured Sommerfeld coefficient is larger than the bare one, by the electrons' coupling to vibrations and spins.", "at_the_fermi_level_per_ev_and_atom": 1.1}, "run_times": ["r²SCAN ground state and Kubo–Greenwood sums in our DFT code (100 atoms): 409 s on 16 vCPUs (AMD EPYC)."]}